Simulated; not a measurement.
{"formula": "In0.75Sc0.25N", "space_group": "P6_3mc", "property": "random alloy", "of": {"alloy": "In1-xScxN", "x": 0.25}, "method": {"name": "r²SCAN on a special quasirandom cell of 120 atoms, at 0 K and without the entropy of mixing; the gap is HSE06's without spin–orbit coupling, self-consistent on one k-point, plus what a dense mesh adds in the end members, and with degenerate band edges averaged", "program": "The DFT code, and icet 4.0 for the arrangement", "known_error": "In our tests on 14 alloys of tetrahedral semiconductors, the gap (with spin–orbit coupling, where that was calculated) was on average 0.2 eV narrower than the measured one (mostly at low temperature)."}, "notes": ["The distances are means over each shared site's 4 nearest atoms.", "Our list of phases has no other structure of this formula, so none was compared."], "values": {"band_gap_eV": 1.78, "band_gap_with_spin_orbit_eV": 1.78, "gap_type": "direct", "valence_top_at": "Γ", "conduction_bottom_at": "Γ", "bowing_at_this_x_eV": null, "end_members_gaps_in_this_structure_eV": {"InN": 0.67}, "mixing_energy_meV_per_atom": 48.9, "interaction_parameter_eV_per_shared_site": 0.521, "formation_energy_eV_per_atom": -0.541, "density_g_per_cm3": 6.05, "volume_Å3_per_atom": 15.27, "volume_above_vegards_law_percent": 1.2, "mean_nearest_neighbour_distances_Å": {"In–N": 2.16, "Sc–N": 2.11}}, "structure": {"cell": {"a": 3.538, "c": 5.636}, "sites": [[{"In": 0.75, "Sc": 0.25}, "2b", "1/3", "2/3", 0], ["N", "2b", "1/3", "2/3", 0.3827]], "relaxed_in": "r²SCAN", "starting_structure": "one between the relaxed InN and ScN, both begun in the structure of InN, which is a measured one from the Crystallography Open Database"}, "ground_state": {"method": "r²SCAN", "program": "dft", "energy_above_hull_meV_per_atom": 79}, "notes_on_the_results": {"notes": ["The bowing has no value, since the end members' structures differ too much. Taken as they stand, the gaps would give −2.06 eV.", "That figure is of the gap at Γ, which is 0.67 eV in InN and 3.54 in ScN.", "In the form that it relaxes to, ScN has a gap of 1.48 eV.", "ScN relaxes far from this structure, into space group P6_3/mmc, and the mixing energy and Vegard's law are taken from that form.", "Among measured and predicted phases the hull is of InN (P6_3mc) and ScN (Fm-3m), and lies 30 meV per atom below those end members.", "The structure is the supercell's average, in InN's symmetry, and the atoms lie up to 0.10 Å from its sites. A learned potential took the relaxation's first steps, and DFT finished it.", "The formation energy is relative to tetragonal In, hcp Sc (ferromagnetic in r²SCAN, unlike the real metal; the moments lower it by about 40 meV per atom) and N₂ molecules."]}, "run_times": {"this_property": ["r²SCAN single point, 10 runs (4 atoms): from 1 s (900 k-points) to 13 s (144 k-points, spin-polarised) on 4 vCPUs, summing to 40 s.", "r²SCAN relaxation, 6 runs (4 atoms): from 2 s (448 k-points, 2 steps) to 20 s (75 k-points, 12 steps) on 4 vCPUs, summing to 52 s.", "r²SCAN relaxation, 2 runs: 10 s (4 atoms, 4,332 k-points, 2 steps) and 14 min (120 atoms, 2×2×2 k-mesh, 5 steps) on 16 vCPUs.", "r²SCAN single point with band energies, 6 runs (4 atoms): from 1 s (567 k-points, bands at 6 k-points) to 9 s (847 k-points, bands at 300 k-points) on 4 vCPUs, summing to 19 s.", "r²SCAN single point with band energies (120 atoms, 1 k-point, bands at 1 k-point): 29 s on 16 vCPUs (AMD EPYC).", "The learned potential PET-MAD, first guess at the structure, which DFT may not use (4 atoms): 13 s on 4 vCPUs (Intel Xeon).", "The learned potential PET-MAD, relaxations of the shaken end members, with the choice of their supercell (120 atoms): 42 s on 4 vCPUs (Intel Xeon).", "HSE06 single point with band energies, 4 runs (4 atoms, bands at 2 k-points): from 10 s (384 k-points) to 20 s (320 k-points) on 16 vCPUs, summing to 63 s.", "icet and the learned potential PET-MAD, search for a special quasirandom structure, and its relaxation to start DFT from (120 atoms): 66 s on 4 vCPUs (AMD EPYC).", "r²SCAN+SOC single point with band energies, 2 runs (4 atoms, 30 k-points, bands at 2 k-points): 4 to 6 s each on 4 vCPUs (AMD EPYC).", "HSE06 single point with unfolded bands (120 atoms, 1 k-point, bands at 1 k-point): 10 min on 16 vCPUs (AMD EPYC).", "Together these used 7.2 vCPU-hours.", "Its runs, timed or not, include those on its pure end members."]}}